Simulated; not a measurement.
{"material": "amorphous Ta₀.₇Si₀.₃O₂.₃₅ on GaN", "family": "amorphous insulators on GaN and silicon carbide", "design": {"channel": "GaN", "host": "Ta", "guest": "Si", "share": 0.3, "nitrogen": 0}, "what": "one cell of amorphous Ta₀.₇Si₀.₃O₂.₃₅", "formula": "Ta22O73Si9", "method": "Quenched from the melt with the learned potential PET-MAD, which also gave the vibrations, and relaxed with its cell in r²SCAN (our DFT code). The gap with vibrations is from one snapshot, so its difference from the gap at rest is noisy. A gap is at Γ. It passes over one filled level for every 20 anions, and up to as many empty ones that are spread over fewer than ten atoms. The optical permittivity is from r²SCAN in VASP.", "check_against_measurements": {"summary": "Barriers for holes were compared with 18 photoemission values from three groups, mostly of simple oxides on GaN. A change of insulator within one group's values was 0.63 eV off, against 1.03 eV for predicting no change, but among the metal oxides alone it was hardly better than predicting no change. Barriers for electrons failed the same check (1.6 eV off, no better than no change), and oxynitrides, the interface's own dipole and the other properties are unchecked.", "properties": {"barrier for holes": {"bar": "missed, with an error in a change of 0.63 eV, where 0.5 was allowed and predicting no change gives 1.03", "least_change_taken_as_resolved": "0.65 eV"}}, "failed": {"barrier for electrons": "an error in a change of 1.63 eV, against a bar of 0.50 and 1.60 for predicting no change"}}, "known_limit": "Against 12 measured cases on GaN and SiC, ten of this method's conduction edges were within about 0.8 eV, as often high as low. MgO's was about 3 eV too low, and that of an oxide of Al and Ti 1.5 eV too high. So a change in the barrier for electrons between insulators was no better than predicting none.", "caveats": ["By our own rule, a cell is partly crystallised if its cations' strongest Bragg peak is over half a perfect crystal's. Glassy ones have 0.15 to 0.4 of it, and some lie between.", "The hybrid's gaps of these glasses can miss those of real films by about 2 eV either way. Silica's is 9.9 eV against a measured 8.9 (Afanas'ev and Stesmans, 2000), and MgO's barriers on GaN are 2.3 eV for holes and 0.1 for electrons, against a measured 1.2 and 2.8 (Supardan and colleagues, 2019)."], "quench_ps": 14.1, "partly_crystallised": false, "density_g_cm3": 5.248, "optical_permittivity_zz": 3.191, "gap_ev": {"r2scan": 4.128, "hse06": 5.226, "dielectric_dependent_pbe0": 6.598, "dielectric_dependent_pbe0_with_vibrations": 6.054}, "cations": {"Si": {"anions_around": 4.0, "median_bond_angstrom": 1.626}, "Ta": {"anions_around": 5.273, "median_bond_angstrom": 1.927}}, "largest_force_left_ev_angstrom": 0.04, "structure_from_learned_potential": {"lattice_angstrom": [[11.953, 0.0, 0.0], [0.0, 11.953, 0.0], [0.0, 0.0, 11.953]], "sites_fractional": [["O", 0.2792, 0.7159, 0.8034], ["O", 0.3445, 0.1979, 0.3168], ["O", 0.136, 0.3167, 0.5941], ["O", 0.1368, 0.5424, 0.2795], ["O", 0.3797, 0.9307, 0.0731], ["O", 0.3927, 0.9181, 0.459], ["O", 0.6173, 0.9222, 0.035], ["O", 0.394, 0.5213, 0.8546], ["Ta", 0.6045, 0.6422, 0.5949], ["O", 0.3283, 0.082, 0.8701], ["Ta", 0.808, 0.7327, 0.4372], ["O", 0.7263, 0.8747, 0.8096], ["O", 0.8709, 0.1324, 0.3771], ["Ta", 0.8986, 0.9941, 0.3043], ["O", 0.6483, 0.6667, 0.7393], ["O", 0.8639, 0.0287, 0.6707], ["Ta", 0.2973, 0.4968, 0.2847], ["O", 0.9999, 0.1406, 0.5449], ["O", 0.7362, 0.7924, 0.5823], ["O", 0.9493, 0.2939, 0.1687], ["Si", 0.624, 0.3158, 0.6894], ["Ta", 0.3687, 0.759, 0.447], ["Ta", 0.897, 0.4708, 0.99], ["O", 0.7948, 0.7709, 0.9946], ["O", 0.864, 0.322, 0.9761], ["O", 0.9865, 0.5178, 0.8656], ["Ta", 0.1689, 0.7842, 0.6869], ["O", 0.1018, 0.8534, 0.5579], ["O", 0.3579, 0.6123, 0.3715], ["O", 0.2208, 0.8203, 0.3677], ["Si", 0.1365, 0.9058, 0.4379], ["O", 0.784, 0.0922, 0.0229], ["O", 0.6282, 0.9992, 0.6052], ["O", 0.5459, 0.3799, 0.7812], ["O", 0.0179, 0.1404, 0.9565], ["O", 0.5415, 0.2962, 0.5789], ["Si", 0.8759, 0.5971, 0.2224], ["O", 0.1561, 0.6236, 0.9716], ["O", 0.2839, 0.7309, 0.5733], ["Si", 0.9447, 0.2224, 0.4519], ["O", 0.5089, 0.0973, 0.4415], ["O", 0.3372, 0.1801, 0.5363], ["O", 0.4943, 0.5368, 0.6399], ["Ta", 0.0365, 0.3895, 0.2516], ["Ta", 0.7485, 0.6908, 0.8641], ["Si", 0.4433, 0.4598, 0.7422], ["Si", 0.3639, 0.989, 0.7741], ["O", 0.2671, 0.9193, 0.7177], ["O", 0.2129, 0.1776, 0.0924], ["O", 0.8204, 0.5346, 0.1161], ["Ta", 0.3047, 0.633, 0.9257], ["O", 0.0829, 0.647, 0.7004], ["Ta", 0.5024, 0.8371, 0.9691], ["Ta", 0.0531, 0.9865, 0.8858], ["O", 0.9104, 0.2511, 0.7132], ["O", 0.8164, 0.8922, 0.3977], ["O", 0.4197, 0.1686, 0.0855], ["O", 0.9434, 0.6985, 0.4727], ["O", 0.7724, 0.5455, 0.9116], ["O", 0.9221, 0.939, 0.9508], ["O", 0.034, 0.4809, 0.0894], ["O", 0.0545, 0.0799, 0.7544], ["Ta", 0.1256, 0.6232, 0.1324], ["Si", 0.9718, 0.5803, 0.744], ["O", 0.2982, 0.0033, 0.2628], ["O", 0.8764, 0.6772, 0.7658], ["O", 0.0342, 0.934, 0.3519], ["O", 0.4539, 0.9057, 0.838], ["O", 0.7886, 0.6741, 0.289], ["Si", 0.9596, 0.1298, 0.6734], ["O", 0.7123, 0.5992, 0.4948], ["O", 0.0763, 0.8547, 0.7991], ["O", 0.9332, 0.4778, 0.6613], ["O", 0.5129, 0.7402, 0.516], ["O", 0.4177, 0.7894, 0.2746], ["O", 0.953, 0.0759, 0.1748], ["O", 0.1719, 0.977, 0.9884], ["Ta", 0.3468, 0.0645, 0.4148], ["O", 0.1813, 0.7741, 0.1489], ["O", 0.9258, 0.494, 0.2985], ["Ta", 0.3032, 0.8579, 0.2064], ["O", 0.8104, 0.9204, 0.1832], ["Ta", 0.3282, 0.2616, 0.1819], ["O", 0.9796, 0.6755, 0.1784], ["O", 0.737, 0.3879, 0.6735], ["O", 0.5908, 0.7214, 0.93], ["O", 0.3391, 0.394, 0.6878], ["O", 0.1959, 0.3554, 0.2163], ["Ta", 0.746, 0.9247, 0.6667], ["Ta", 0.7798, 0.9264, 0.034], ["Ta", 0.5323, 0.1329, 0.592], ["Ta", 0.2758, 0.3269, 0.5578], ["O", 0.0341, 0.2888, 0.3747], ["Si", 0.8673, 0.3608, 0.6414], ["O", 0.6461, 0.1836, 0.7075], ["O", 0.3884, 0.7297, 0.0163], ["O", 0.2814, 0.4099, 0.4236], ["O", 0.4051, 0.3986, 0.2111], ["O", 0.1981, 0.0244, 0.4604], ["Ta", 0.9122, 0.1786, 0.0567], ["O", 0.8683, 0.317, 0.5121], ["Ta", 0.3044, 0.0702, 0.0241], ["O", 0.4317, 0.0657, 0.6888], ["O", 0.284, 0.5687, 0.1356]]}, "structure_after_r2scan": {"lattice_angstrom": [[12.331, -0.149, 0.096], [-0.149, 11.855, 0.042], [0.096, 0.042, 11.693]], "sites_fractional": [["O", 0.2853, 0.7107, 0.8065], ["O", 0.3397, 0.2066, 0.3148], ["O", 0.1286, 0.3567, 0.6066], ["O", 0.1399, 0.5512, 0.2671], ["O", 0.3739, 0.9391, 0.0639], ["O", 0.3793, 0.9262, 0.465], ["O", 0.6219, 0.9173, 0.0425], ["O", 0.3867, 0.5103, 0.8631], ["Ta", 0.5985, 0.6383, 0.5888], ["O", 0.3207, 0.0927, 0.8553], ["Ta", 0.8001, 0.713, 0.4496], ["O", 0.7628, 0.8544, 0.7579], ["O", 0.8828, 0.1246, 0.3945], ["Ta", 0.9057, 0.9888, 0.3143], ["O", 0.6685, 0.6304, 0.7288], ["O", 0.87, 0.0395, 0.6553], ["Ta", 0.2938, 0.504, 0.2741], ["O", 0.0213, 0.1569, 0.5534], ["O", 0.6958, 0.7782, 0.5654], ["O", 0.958, 0.2883, 0.1714], ["Si", 0.6261, 0.3077, 0.7086], ["Ta", 0.3669, 0.7673, 0.4443], ["Ta", 0.8903, 0.4707, 0.9893], ["O", 0.7804, 0.7745, 0.9901], ["O", 0.8565, 0.3172, 0.9814], ["O", 0.9869, 0.5127, 0.8679], ["Ta", 0.1771, 0.7758, 0.6929], ["O", 0.1025, 0.8391, 0.5615], ["O", 0.3513, 0.6262, 0.3498], ["O", 0.2189, 0.8173, 0.3625], ["Si", 0.1336, 0.8933, 0.4379], ["O", 0.785, 0.0837, 0.0382], ["O", 0.6535, 0.0111, 0.5802], ["O", 0.5442, 0.3826, 0.7858], ["O", 0.0122, 0.1378, 0.9614], ["O", 0.5731, 0.2901, 0.5796], ["Si", 0.8861, 0.6005, 0.2208], ["O", 0.1535, 0.6309, 0.9583], ["O", 0.2825, 0.7274, 0.5722], ["Si", 0.9521, 0.2258, 0.4609], ["O", 0.4857, 0.1155, 0.4497], ["O", 0.2883, 0.1888, 0.5318], ["O", 0.4822, 0.5444, 0.6496], ["Ta", 0.0411, 0.3964, 0.2472], ["Ta", 0.7574, 0.6978, 0.8433], ["Si", 0.4407, 0.4547, 0.7474], ["Si", 0.363, 0.9956, 0.7653], ["O", 0.2701, 0.9168, 0.716], ["O", 0.2138, 0.1833, 0.0852], ["O", 0.8219, 0.5335, 0.1225], ["Ta", 0.3091, 0.6266, 0.936], ["O", 0.091, 0.6374, 0.7021], ["Ta", 0.5083, 0.8445, 0.9596], ["Ta", 0.0497, 0.9751, 0.8956], ["O", 0.9221, 0.2489, 0.7289], ["O", 0.8319, 0.8891, 0.4559], ["O", 0.4135, 0.177, 0.076], ["O", 0.9172, 0.6706, 0.5127], ["O", 0.7804, 0.5532, 0.9118], ["O", 0.9228, 0.9295, 0.9728], ["O", 0.0281, 0.4815, 0.088], ["O", 0.0516, 0.0684, 0.761], ["Ta", 0.1224, 0.6315, 0.1172], ["Si", 0.9774, 0.5761, 0.7433], ["O", 0.2919, 0.0126, 0.2622], ["O", 0.8919, 0.6777, 0.7644], ["O", 0.0292, 0.9118, 0.3534], ["O", 0.455, 0.9265, 0.836], ["O", 0.8065, 0.6816, 0.2913], ["Si", 0.9692, 0.1314, 0.6789], ["O", 0.6945, 0.5817, 0.4829], ["O", 0.0838, 0.8459, 0.8105], ["O", 0.9292, 0.4749, 0.6639], ["O", 0.5009, 0.73, 0.5066], ["O", 0.4189, 0.8109, 0.2718], ["O", 0.9516, 0.0683, 0.1858], ["O", 0.1693, 0.9809, 0.9918], ["Ta", 0.3295, 0.076, 0.4218], ["O", 0.1892, 0.7767, 0.1395], ["O", 0.9361, 0.5015, 0.3009], ["Ta", 0.303, 0.8687, 0.2044], ["O", 0.8021, 0.9094, 0.215], ["Ta", 0.325, 0.2674, 0.175], ["O", 0.9809, 0.6829, 0.1633], ["O", 0.745, 0.3675, 0.7023], ["O", 0.5974, 0.7498, 0.8893], ["O", 0.348, 0.379, 0.6872], ["O", 0.1945, 0.3596, 0.2135], ["Ta", 0.7709, 0.9234, 0.6152], ["Ta", 0.7794, 0.9194, 0.0565], ["Ta", 0.5502, 0.1275, 0.5932], ["Ta", 0.2609, 0.3419, 0.5588], ["O", 0.0325, 0.3002, 0.3788], ["Si", 0.869, 0.353, 0.6565], ["O", 0.6229, 0.1751, 0.7416], ["O", 0.4068, 0.7288, 0.01], ["O", 0.2785, 0.424, 0.4186], ["O", 0.3985, 0.4089, 0.199], ["O", 0.1855, 0.0174, 0.4558], ["Ta", 0.9092, 0.1795, 0.0592], ["O", 0.8673, 0.3076, 0.5247], ["Ta", 0.3019, 0.0765, 0.0132], ["O", 0.4278, 0.0675, 0.6681], ["O", 0.2782, 0.568, 0.1071]]}, "run_times": ["r²SCAN and HSE06 on the channel's crystal in our DFT code (4 atoms): 11 s on 16 vCPUs (Intel Xeon).", "melt, quench and vibrations of the glass with PET-MAD, 6 runs (104 atoms): 1,249 to 1,874 s each on 4 vCPUs (AMD EPYC, Intel Xeon).", "r²SCAN relaxation of the glass in our DFT code, 6 runs (104 atoms): 142 to 403 s each on 16 vCPUs (AMD EPYC, Intel Xeon).", "levels of the glass in our DFT code, once with HSE06 and twice with dielectric-dependent PBE0, 6 runs (104 atoms): 232 to 567 s each on 16 vCPUs (AMD EPYC, Intel Xeon).", "melt and quench of the insulator on the channel with PET-MAD, 10 runs (284 atoms): 684 to 1,584 s each on 16 vCPUs (AMD EPYC, Intel Xeon).", "r²SCAN relaxation of the stack in our DFT code, 10 runs (374 atoms): 424 to 780 s each on 16 vCPUs (AMD EPYC)."]}